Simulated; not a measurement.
{"formula": "Al4(P2S6)3", "space_group": "C2", "property": "Seebeck coefficient against doping and temperature", "of": {"carriers": "electrons"}, "method": {"name": "Boltzmann equation at a constant relaxation time, on r²SCAN's bands with spin–orbit coupling and without rVV10", "program": "The DFT code and BoltzTraP2 26.3.1", "known_error": "In our only tests with gaps over 1 eV in r²SCAN, on three oxides and TiCoSb, whose gaps reach 2.2 eV, it fell short of all 14 measured coefficients, typically by a third. Our checks add no k-points between the lines that a note describes, so a value can occasionally be off by several times what they show, above all where many bands cross near an edge, as in a supercell."}, "notes": ["Each mass is that of one parabolic band with as many electrons and the same conductivity or Seebeck coefficient.", "While one sign of carrier conducts, the coefficient depends on how the relaxation time changes with energy, and not on its length. The second set of values has scattering in proportion to the density of states, which in doped crystals missed measurements by more, nearly always falling short, and sometimes had the wrong sign.", "The highest power factor is sought among the dopings of 10¹⁷ to 10²¹ per cm³ that give the coefficient the carriers' own sign, and leave the Fermi level within 0.5 eV of the gap.", "Doping only moves the Fermi level in the static crystal's bands, which is crude at 10²¹ per cm³. Phonon drag and polarons are left out, and whether the crystal can be so doped or so heated isn't calculated.", "The remaining notes are on the crystal's structure and ground state.", "The gap in r²SCAN+rVV10 is typically 20 to 30% too narrow, by our tests."], "caution": "Some of these results are doubtful; see the notes after them.", "structure": {"cell": {"a": 17.579, "b": 10.152, "c": 6.72, "beta": 106.93}, "sites": [["Al", "2a", 0, 0, 0], ["Al", "2a", 0, 0.3489, 0], ["Al", "4c", 0.1741, 0.5222, 0.0011], ["P", "4c", 0.015, 0.6827, 0.1686], ["P", "4c", 0.1462, 0.1757, 0.8327], ["P", "4c", 0.1881, 0.1874, 0.1693], ["S", "4c", 0.08, 0.8466, 0.2535], ["S", "4c", 0.0773, 0.0158, 0.7556], ["S", "4c", 0.0784, 0.1773, 0.2327], ["S", "4c", 0.0853, 0.5127, 0.2326], ["S", "4c", 0.087, 0.6712, 0.7557], ["S", "4c", 0.0859, 0.3555, 0.7675], ["S", "4c", 0.246, 0.3584, 0.2469], ["S", "4c", 0.2467, 0.1782, 0.7478], ["S", "4c", 0.2485, 0.5214, 0.7483]], "relaxed_in": "r²SCAN+rVV10", "starting_structure": "a calculated one from the Materials Project"}, "values": {"net_doping_per_cm3": [1e+18, 1e+19, 1e+20, 1e+21], "seebeck_coefficient_microvolt_per_K": {"300 K": [-555, -359, -176, -48], "600 K": [-648, -451, -257, -90], "900 K": [-698, -500, -304, -122]}, "seebeck_coefficient_with_scattering_by_density_of_states_microvolt_per_K": {"300 K": [-496, -300, -127, -30], "600 K": [-593, -396, -206, -53], "900 K": [-645, -447, -252, -77]}, "seebeck_coefficient_by_axis_microvolt_per_K": {"best conducting": {"300 K": [-548, -351, -170, -48], "600 K": [-644, -446, -254, -90], "900 K": [-696, -497, -302, -122]}, "second": {"300 K": [-564, -368, -183, -49], "600 K": [-655, -457, -262, -92], "900 K": [-703, -504, -308, -125]}, "third": {"300 K": [-562, -364, -168, -28], "600 K": [-627, -428, -232, -64], "900 K": [-670, -472, -275, -96]}}, "conductivity_over_relaxation_time_1e18_per_ohm_m_s": {"300 K": [0.038, 0.38, 3.7, 31], "600 K": [0.034, 0.34, 3.4, 29], "900 K": [0.031, 0.31, 3.1, 27]}, "conductivity_over_relaxation_time_by_axis_1e18_per_ohm_m_s": {"best conducting": {"300 K": [0.061, 0.6, 5.7, 46], "600 K": [0.053, 0.52, 5.1, 43], "900 K": [0.047, 0.47, 4.6, 39]}, "second": {"300 K": [0.049, 0.49, 4.9, 44], "600 K": [0.047, 0.47, 4.7, 42], "900 K": [0.044, 0.44, 4.3, 38]}, "third": {"300 K": [0.0041, 0.041, 0.42, 2.3], "600 K": [0.0035, 0.034, 0.33, 2.1], "900 K": [0.0028, 0.028, 0.27, 1.9]}}, "fermi_level_above_the_conduction_band_bottom_eV": {"300 K": [-0.1, -0.04, 0.03, 0.2], "600 K": [-0.26, -0.14, -0.01, 0.19], "900 K": [-0.44, -0.26, -0.08, 0.16]}, "conductivity_mass_in_electron_masses": {"300 K": [0.74, 0.74, 0.77, 0.91], "600 K": [0.82, 0.82, 0.83, 0.97], "900 K": [0.91, 0.91, 0.92, 1.1]}, "seebeck_mass_in_electron_masses": {"300 K": [1.6, 1.6, 1.7, 1.6], "600 K": [1.7, 1.7, 1.7, 1.6], "900 K": [1.6, 1.6, 1.6, 1.5]}, "highest_power_factor_over_relaxation_time_1e10_W_per_m_K2_s": {"300 K": 12, "600 K": 29, "900 K": 43}, "doping_at_that_power_factor_per_cm3": {"300 K": 2e+20, "600 K": 4e+20, "900 K": 6e+20}, "seebeck_coefficient_at_that_power_factor_microvolt_per_K": {"300 K": -134, "600 K": -154, "900 K": -164}, "gap_of_these_bands_eV": 2.56}, "ground_state": {"method": "r²SCAN+rVV10", "program": "dft", "energy_above_hull_meV_per_atom": 0, "magnetic_order": "none"}, "notes_on_the_results": {"notes": ["The bands have a gap of 2.56 eV, against a gap of 2.57 eV without spin–orbit coupling.", "Within 0.3 eV of their bottom, the conduction bands have minima at the zone-boundary point k = (0, 0, 0.5) (one valley), at the zone-boundary point k = (0, 0, 0.5) (one valley, 0.03 eV higher) and at Γ (one valley, 0.27 eV higher). Here k is in the reciprocal axes of the conventional cell. Valleys with a barrier of under 15 meV between them count as one. Where two bands cross, the interpolation can make the crossing look like a valley.", "The sums count the calculated bands' states within 1.2 eV of the band edges, with BoltzTraP2's limit on the Fermi function's argument (fd._FD_XMAX) set to 60. For the second set, our script finds the mean squared velocity at each energy in bins of 0.005 meV, on up to eight randomly shifted k-meshes.", "BoltzTraP2 interpolated the bands from 3,080 k-points that symmetry leaves distinct, and misses further points near the edges by about 1 meV. The crystal's lattice planes lie up to 8.7 Å apart, so each k-point near a band edge was put on a line of 16 across the zone, at right angles to those planes. As a check, the sums were repeated with lines of half as many, with other random shifts. That changes the given tables of Seebeck coefficients and conductivities by 1% or less, with a coefficient's size taken as at least 86 μV/K and at most 500.", "The values without an axis are for grains of all orientations side by side. In so low a symmetry the axes are the conductivity's principal ones, which are found anew at each doping and temperature. It can conduct under 5% as well along the third as it does at best, so the coefficient there is of little use."]}, "run_times": {"this_property": ["r²SCAN single point (28 atoms, 24 k-points): 21 s on 4 vCPUs (AMD EPYC).", "r²SCAN single point (28 atoms, 60 k-points): 12 s on 16 vCPUs (AMD EPYC).", "r²SCAN single point with band energies, 2 runs (28 atoms, 24 k-points): 12 s (bands at 17 k-points) and 31 s (bands at 67 k-points) on 16 vCPUs (AMD EPYC).", "r²SCAN+SOC single point with band energies, 3 runs (28 atoms, 24 k-points): from 37 s (bands at 21 k-points) to 2.9 min (bands at 132 k-points) on 16 vCPUs (AMD EPYC), summing to 5.8 min.", "r²SCAN+SOC single point with band energies, 12 runs (28 atoms, 24 k-points): from 4.8 min (bands at 238 k-points) to 19 min (bands at 239 k-points) on 16 vCPUs (Intel Xeon), summing to 2.0 h.", "BoltzTraP2, band interpolation and Boltzmann transport, 2 runs (28 atoms, 40 bands): 23 s (1,464 irreducible k-points) and 47 s (3,080 irreducible k-points) on 4 vCPUs (AMD EPYC).", "BoltzTraP2, band interpolation and search for valleys (28 atoms, 40 bands, 227 irreducible k-points): 2 s on 4 vCPUs (Intel Xeon).", "Together these used 34 vCPU-hours."]}}